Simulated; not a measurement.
{"formula": "Pd3CuZn12", "space_group": "P4/mmm", "property": "Bader charges", "method": {"name": "r²SCAN, with Bader's analysis of the density", "program": "our DFT code", "known_error": "In our tests on over 100 crystals, our DFT code's and VASP's mean charges of an element differed by 0.01 e in the median, and by about 0.3 e at most, in perchlorates, where our DFT code's match a calculation with all the electrons."}, "notes": ["Sites are numbered by element in the order of the structure's list, and are given only where an element's atoms differ by 0.05 e or more.", "A Bader charge is not an oxidation state: in a salt it's usually smaller, and in an alloy it also counts how the atoms share the space.", "Our own script averages the atoms' charges, and gives any maximum of the density on a bond between two like atoms of a non-metal or metalloid to those atoms.", "Electrons between the atoms, as in an electride, count as an atom's unless the density has a maximum there."], "values": {"mean_charges_e": {"Pd": -0.65, "Cu": -0.19, "Zn": 0.18}, "charges_of_unlike_sites_e": {"Zn1": 0.22, "Zn2": 0.01, "Zn3": 0.24, "Zn4": 0.21, "Zn5": 0.14}, "mean_basin_volumes_Å3": {"Pd": 17.5, "Cu": 13.3, "Zn": 12.8}}, "structure": {"cell": {"a": 3.792, "c": 15.227}, "sites": [["Pd", "1a", 0, 0, 0], ["Pd", "2g", 0, 0, 0.2534], ["Cu", "1b", 0, 0, 0.5], ["Zn", "1c", 0.5, 0.5, 0], ["Zn", "1d", 0.5, 0.5, 0.5], ["Zn", "2h", 0.5, 0.5, 0.252], ["Zn", "4i", 0, 0.5, 0.1264], ["Zn", "4i", 0, 0.5, 0.3798]], "relaxed_in": "r²SCAN", "starting_structure": "a calculated one from the Alexandria database"}, "ground_state": {"method": "r²SCAN", "program": "our DFT code", "energy_above_hull_meV_per_atom": 27, "magnetic_order": "none"}, "run_times": {"this_property": ["Our DFT code, r²SCAN single point with Bader charges (16 atoms, 972 k-points): 30 s on 16 vCPUs (AMD EPYC)."]}}